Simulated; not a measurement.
{"formula": "CsKZn2Cl6", "space_group": "C2/c", "property": "effective masses", "method": {"name": "r²SCAN+rVV10 without spin–orbit coupling or phonons, as the bare bands' conductivity masses, averaged over each edge's carriers at 300 K", "program": "The DFT code and BoltzTraP2 26.3.1", "known_error": "We have no test on bands as narrow as its holes', whose masses depend strongly on the functional, and whose real carriers often hop as small polarons, while in our tests the electrons' masses of 12 semiconductors were 8% off HSE06's."}, "notes": ["A carrier's mass is the harmonic mean over directions.", "The distance to the next band is the least at one k-point, among the states within 0.1 eV of the edge.", "A density-of-states mass gives the effective density of states at 300 K, and can lie under the conductivity mass where a band isn't parabolic.", "The remaining notes are on the crystal's structure and ground state.", "The gap of a halide in r²SCAN+rVV10 is typically 25 to 35% too narrow, by our tests."], "structure": {"cell": {"a": 13.655, "b": 13.157, "c": 6.968, "beta": 102.18}, "sites": [["Cs", "4e", 0, 0.1857, 0.25], ["K", "4e", 0, 0.6072, 0.25], ["Zn", "8f", 0.2187, 0.0883, 0.7649], ["Cl", "8f", 0.1161, 0.419, 0.175], ["Cl", "8f", 0.1603, 0.2441, 0.6958], ["Cl", "8f", 0.1443, 0.0218, 0.0097]], "relaxed_in": "r²SCAN+rVV10", "starting_structure": "a calculated one from the Alexandria database"}, "values": {"electron_mass_mₑ": 0.5, "electron_masses_by_direction_mₑ": {"at 7° from c": 0.41, "at 7° from the normal to the bc plane": 0.53, "along b": 0.6}, "electron_density_of_states_mass_mₑ": 0.49, "effective_density_of_conduction_states_at_300_K_per_cm3": 8.7e+18, "conduction_bottom_at": "Γ", "distance_to_the_next_conduction_band_eV": 0.8, "hole_mass_mₑ": 5.1, "hole_masses_by_direction_mₑ": {"at 26° from c": 3.0, "at 9° from [101]": 7.3, "along b": 7.7}, "hole_density_of_states_mass_mₑ": 3.8, "effective_density_of_valence_states_at_300_K_per_cm3": 1.9e+20, "valence_top_at": "Γ", "distance_to_the_next_valence_band_eV": 0.0}, "ground_state": {"method": "r²SCAN+rVV10", "program": "dft", "energy_above_hull_meV_per_atom": 33, "magnetic_order": "none"}, "run_times": {"this_property": ["r²SCAN+rVV10 single point with band energies, 6 runs (20 atoms, 24 k-points): from 6 s (bands at 34 k-points) to 72 s (bands at 320 k-points) on 16 vCPUs, summing to 2.9 min.", "BoltzTraP2, band interpolation and Boltzmann transport (20 atoms, 13 bands, 376 irreducible k-points): 13 s on 4 vCPUs (AMD EPYC).", "Together these used 47 vCPU-minutes."]}}